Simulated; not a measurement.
{"formula": "Er3InN", "space_group": "Pm-3m", "property": "orbital make-up of the electronic states", "method": {"name": "r²SCAN, with Löwdin's projections of the states", "program": "our DFT code", "known_error": "In our tests on 61 crystals, our DFT code and VASP agreed within 0.05 eV on a centre and 1 point on a share nine times in ten, but another choice of orbitals often changes a share by 10 to 60% of itself, and typically moves a centre by 0.1 eV, or by 0.3 for an early metal's d and 0.7 for a metal's p."}, "notes": ["Our DFT code projects the states on free atoms' orbitals, made orthogonal by Löwdin's method, and our own script averages over energy, so counts and shares are approximate.", "A shell's centre is the mean energy of the middle 80% of its filled states, over all its element's atoms, and its marks are the means around their 10% and 90% points. Its count includes its share of the bonds, so a formally empty shell has one too.", "What a shell has below the lowest energy that is counted, as in the 2s bands of N, O and F, is left out, so its count can be short.", "Energies are from the Fermi level, and states are counted down to −12 eV, or −17 for In 5s. A shell may have gaps between its marks, so its centre is a mean and needn't be a level. Weight in a distant band can pull a mark far out, and the centre too.", "Densities of states are of both spins, and are converged to about 5%, except beside narrow peaks and in dips. Those at the Fermi level are averaged over about 0.1 eV, so beside a steep edge they take in its tail.", "The rest of the states lies in shells that aren't named, such as most elements' outer s, or in no orbital, as between the atoms. Most metals' empty p shells aren't projected on, so their neighbours' counts and shares take in part of that weight.", "The d shell of Er is wide enough to take in part of the neighbours' states, so its weight in the filled states and at the Fermi level can be too high.", "These states are calculated without spin–orbit coupling, which would split In 5p.", "The remaining notes are on the crystal's structure and ground state.", "Er is calculated as trivalent, with its 4f electrons held in the core, so their moment and levels are left out. Its PAW file is pslibrary's, regenerated with an added f projector that was set by agreement with VASP."], "values": {"filled_shells": {"Er 5d": {"electrons_per_atom": 1.9, "centre_eV": -2.57, "lower_mark_eV": -5.6, "upper_mark_eV": -0.4}, "In 5s": {"electrons_per_atom": 1.1, "centre_eV": -6.24, "lower_mark_eV": -7.0, "upper_mark_eV": -4.4}, "In 5p": {"electrons_per_atom": 2.6, "centre_eV": -2.06, "lower_mark_eV": -3.8, "upper_mark_eV": -1.4}, "N 2p": {"electrons_per_atom": 4.1, "centre_eV": -4.23, "lower_mark_eV": -5.4, "upper_mark_eV": -3.0}}, "states_at_the_fermi_level_per_eV_per_atom": 0.36, "mean_states_per_eV_per_atom_in_ranges_from_the_fermi_level": {"−1.5 to 0 eV": 0.37, "−0.3 to 0 eV": 0.35, "0 to 0.3 eV": 0.41, "0 to 1.5 eV": 0.69}, "shares_at_the_fermi_level_percent": {"Er 5d": 94, "N 2p": 2, "In 5p": 1, "the rest": 3}, "states_at_the_fermi_level_per_eV_per_atom_of_its_element": {"Er 5d": 0.57, "In 5s": 0.001, "In 5p": 0.011, "N 2p": 0.031}}, "structure": {"cell": {"a": 4.731}, "sites": [["Er", "3c", 0, 0.5, 0.5], ["In", "1a", 0, 0, 0], ["N", "1b", 0.5, 0.5, 0.5]], "relaxed_in": "r²SCAN", "starting_structure": "a measured one from the Crystallography Open Database"}, "ground_state": {"method": "r²SCAN", "program": "our DFT code", "energy_above_hull_meV_per_atom": 0, "magnetic_order_without_4f_moments": "none"}, "notes_on_the_results": {"notes": ["Within 1.5 eV of the Fermi level the density of states, per eV and atom and averaged over about 0.1 eV, is highest (1.94) at the upper end of that range. Within 1.5 eV of the Fermi level it is lowest (0.056) at −0.95 eV."]}, "run_times": {"this_property": ["Our DFT code, r²SCAN single point with density of states (5 atoms, 8×8×8 k-mesh, 14×14×14 k-mesh for the density of states): 15 s on 4 vCPUs (AMD EPYC)."]}}